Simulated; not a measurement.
{"material": "amorphous Si₅₂Al₂₅B₂₃ oxide", "family": "silicate glasses and oxynitrides", "design": {"base": "Si", "second": "B", "second_percent": 23, "third": "Al", "third_percent": 25, "fourth": null, "fourth_percent": 0, "nitrogen": 0}, "nominal_atomic_percent": {"Al": 9.06, "B": 8.33, "O": 63.77, "Si": 18.84}, "method": "The learned potential PET-MAD-S 1.6 cooled 6 melts of about 101 atoms (starting temperature 4300 to 4400 K) at 120 K/ps, with its pressure corrected to DFT's, to 45% of their starting temperature, and then to 300 K in a few ps. r²SCAN+rVV10 then relaxed each glass's atoms and volume at 0 K. Springs kept the hot anions from pairing. So fast a quench leaves more disorder than a real glass has, and the composition may really crystallise or unmix. VASP then calculated the cells in r²SCAN+rVV10 at one k-point, without spin. A cell counts as relaxed if no force is over 0.15 eV/Å. A learned potential proposes how the ions follow a strain or a field, and directions in which it slides are pinned. That can leave one cell's modulus a fifth too high. The moduli are Voigt's averages, an upper bound. Neighbours are counted within 1.32 times the cation's usual distance to its three nearest anions, and their means are over the cations. The mean bond length averages each kind of bond's median. The formation energy is from the elements' crystals and molecules, whose runs had their own cutoff and k-meshes, with no correction. The electrons' responses are plain r²SCAN's. The spectrum is of independent electrons on a finer mesh, with the empty bands raised by HSE06's shift. Tauc's line is fitted where α is 30,000 to 200,000 per cm, and no gap is given where it ends well below the cells' lowest transitions. The index is at 633 nm, from ε∞ in a finite field, with that spectrum's dispersion.", "check_against_measurements": {"summary": "Against measurements on dense films and bulk glasses of oxides and oxynitrides, this method's mean error, and its root-mean-square error in a change, were: density 1% low and 5% (45 cases); Young's modulus 18% low and 21% (29 cases); index 1% high and 3% (34 cases); dielectric constant κ 3% low and 37% (76 cases); Tauc gap 13% low and 23% (31 cases, and 1 with no value). Over amorphous materials of all sorts, they were 1% high and 2% for 50 bond lengths, and 1% high and 13% for 53 coordination numbers. No formation energy or thermal conductivity was compared.", "properties": {"density": {"bar": "met", "least_change_taken_as_resolved": "12%"}, "Young's modulus": {"bar": "missed, with an error in a change of 21% (23% among films), against a bar of 11% and 64% for predicting no change", "least_change_taken_as_resolved": "26%"}, "refractive index": {"bar": "missed, with an error in a change of 4.1% among films, against a bar of 3.5% and 19% for predicting no change", "least_change_taken_as_resolved": "7%"}, "dielectric constant κ": {"bar": "missed, with an error in a change of 37% (45% among films), against a bar of 15% and 90% for predicting no change", "least_change_taken_as_resolved": "57%"}, "Tauc gap": {"bar": "missed, with an error in a change of 23%, against a bar of 9% and 39% for predicting no change", "least_change_taken_as_resolved": "26%"}, "mean bond length": {"bar": "missed, with an error in a change of 2.7% among films, against a bar of 2% and 22% for predicting no change", "least_change_taken_as_resolved": "4%"}, "mean coordination number": {"bar": "missed, with an error in a change of 13% (15% among films), against a bar of 10% and 69% for predicting no change", "least_change_taken_as_resolved": "17%"}}}, "density_g_per_cm3": {"mean": 2.281, "standard_error": 0.021, "cells": 6}, "youngs_modulus_gpa": {"mean": 58.296, "standard_error": 1.804, "cells": 6}, "refractive_index": {"mean": 1.5, "standard_error": 0.005, "cells": 4}, "static_dielectric_constant": {"mean": 4.34, "standard_error": 0.102, "cells": 4}, "tauc_gap_ev": {"mean": 6.927, "standard_error": 0.077, "cells": 4}, "mean_coordination": {"mean": 3.795, "standard_error": 0.014, "cells": 6}, "mean_bond_length_angstrom": {"mean": 1.605, "standard_error": 0.002, "cells": 6}, "formation_energy_ev_per_atom": {"mean": -2.898, "standard_error": 0.006, "cells": 6}, "reuss_lower_bound_on_youngs_modulus_gpa": 51.057, "neighbours": {"Al": {"O": {"number": 4.127, "median_distance_angstrom": 1.745}}, "B": {"O": {"number": 3.0, "median_distance_angstrom": 1.364}}, "O": {"Al": {"number": 0.587, "median_distance_angstrom": 1.745}, "B": {"number": 0.395, "median_distance_angstrom": 1.364}, "Si": {"number": 1.176, "median_distance_angstrom": 1.616}}, "Si": {"O": {"number": 3.991, "median_distance_angstrom": 1.616}}}, "spectrum": {"note": "Near and below the gap it includes the defect states that so fast a quench leaves.", "photon_energy_ev": [5.9, 6.4, 6.9, 7.4, 7.9, 8.4, 8.9, 9.4, 9.9], "epsilon_2": [0.001, 0.005, 0.02, 0.068, 0.167, 0.3, 0.508, 0.815, 1.147]}, "notes_on_the_results": {"remarks": ["HSE06's highest filled and lowest empty levels at Γ, which may be a defect's, lie 5.26, 6.19, 6.06, 6.15 eV apart in the cells. It puts the six levels on each side of the gap 1.15 eV further apart, on average, than r²SCAN does.", "Tauc's line is fitted to the cells' mean r²SCAN spectrum of independent electrons, raised by that much, where α is 30,000 to 200,000 cm⁻¹. α first reaches 10,000 cm⁻¹ at 7.20 eV and 100,000 cm⁻¹ at 8.75 eV.", "The cells' own indices are 1.499, 1.503, 1.513, 1.486, and those cells' mean density is 2.281 g/cm³."]}, "run_times": ["melt and quench on the learned potential PET-MAD-S 1.6 (with VASP's single points, to correct its pressure), 6 runs (97 to 102 atoms): 2,807 to 11,111 s each on 4 vCPUs (AMD EPYC, Intel Xeon).", "r²SCAN+rVV10 relaxation in VASP, 6 runs (97 to 102 atoms): 293 to 377 s each on 16 vCPUs (AMD EPYC, Intel Xeon).", "r²SCAN response to a field in VASP, 4 runs (97 to 102 atoms): 1,174 to 1,611 s each on 16 vCPUs (AMD EPYC).", "r²SCAN response to a field in VASP (again, by damped steps, as the Born charges had missed their sum rule) (102 atoms): 1,101 s on 16 vCPUs (Intel Xeon).", "r²SCAN+rVV10 force constants in VASP, 4 runs (97 to 102 atoms): 395 to 648 s each on 16 vCPUs (AMD EPYC, Intel Xeon).", "r²SCAN+rVV10 elastic constants in VASP, 6 runs (97 to 102 atoms): 654 to 1,383 s each on 16 vCPUs (AMD EPYC, Intel Xeon).", "HSE06 levels in VASP, 4 runs (97 to 102 atoms): 77 to 162 s each on 16 vCPUs (AMD EPYC, Intel Xeon).", "r²SCAN optical spectrum in VASP, 4 runs (97 to 102 atoms): 360 to 574 s each on 16 vCPUs (AMD EPYC, Intel Xeon)."]}